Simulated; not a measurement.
{"formula": "Hf2NiAl3", "space_group": "R-3m", "property": "phonon-limited electrical resistivity", "method": {"name": "An attempt at harmonic phonons and their coupling to the electrons by linear response in r²SCAN, without spin–orbit coupling, and then at the Boltzmann equation, whose result our own script scales to the converged plasma energy", "program": "dft", "known_error": "In our tests it gave 0.35 to 1.6 times the measured resistivities of 37 compounds, and typically 0.85 times."}, "notes": ["Spin fluctuations are left out, and if they are strong here they would add to the resistivity."], "caution": "Some of these results are doubtful; see the notes after them.", "values": {"resistivity_300K_microohm_cm": null}, "structure": {"cell": {"a": 5.21, "c": 12.341}, "sites": [["Hf", "6c", 0, 0, 0.3735], ["Ni", "3a", 0, 0, 0], ["Al", "9d", 0.5, 0, 0.5]], "relaxed_in": "r²SCAN", "starting_structure": "a calculated one from the Materials Project"}, "ground_state": {"method": "r²SCAN", "program": "dft", "energy_above_hull_meV_per_atom": 11, "magnetic_order": "antiferromagnetic"}, "notes_on_the_results": {"notes": ["No value is given. The ground state has moments, which a run in PBEsol didn't keep, and this calculation is of the crystal without them.", "The run's numbers follow all the same. They may be far off.", "The DFT code relaxed the crystal again in r²SCAN, where its volume is 0.2% smaller. Linear response gave its harmonic phonons and their coupling to the electrons, on a mesh that stands for a supercell 12 Å wide. The electrons' smearing of 0.4 eV, with which the phonons were calculated, can hide a weak charge-density wave. For the sums over the Fermi surface, the phonons and their coupling were interpolated onto a much denser mesh.", "By the Boltzmann equation, phonons give a perfect crystal 27.8 μΩ cm at 300 K, as the inverse of its mean conductivity. It is 33.3 in the plane of a and b, and 21.0 along c.", "Carriers, in r²SCAN: a plasma energy of 3.85 eV, 0.62 states per eV per atom at the Fermi level, and a root mean square speed of 0.38 × 10⁶ m/s. The plasma energy is a root mean square over directions. It is 3.64 in the plane of a and b, and 4.25 along c.", "Scattering: λ = 0.34, and λ_tr = 0.37 with each collision counted by how much it turns the current. Half of λ_tr comes from phonons under 14.0 meV. The lifetime, by Drude's formula, is 11.8 fs.", "In μΩ cm, the resistivity is 1207 λ_tr over the square of the plasma energy in eV, times 0.95 for how fully 300 K excites the phonons, and times 0.98 for the rest: the current favours the states that scatter least, and the bands change within kT of the Fermi level. With only the temperature and the phonons' excitation changed, as in Ziman's formula, it rises by 0.366% per K at 300 K, and falls to 4.50 μΩ cm at 77 K, where that formula errs high. Half of the resistivity at 77 K comes from phonons under 13.1 meV.", "The mean free path, weighted by the current, is 5.43 nm. A square wire 8 nm wide along c, the best of three directions at right angles, would have 34.7 μΩ cm, if its walls scatter every electron diffusely. Wires in other directions may differ: in our two tests on cubic metals, they gave up to 7% more in NiAl, and about twice as much in ReO₃.", "By Drude's formula, the resistivity is scaled from the plasma energy on the Fermi surface's mesh to the converged one. The mean free path isn't scaled, and its change with the mesh isn't given. With an eighth of the points on the mesh for the Fermi surface, the resistivity comes out 3% lower, and changes by up to 3% along single directions, and the wire's differs by 11%. The full mesh's density of states is within 3% of the converged one. The phonons' own mesh wasn't refined. At q = (0, 0, 1.5) and q = (0.5, 0, 0.5) in the reciprocal axes of the cell that is given, where a distortion would double the primitive cell, the phonons are merely interpolated, so an instability there could be missed.", "The remaining notes are on the crystal's structure and ground state.", "Only some starts reach its moments, and DFT often gives such a metal moments that the real one lacks, so this one's may not be real."]}, "run_times": {"this_property": ["r²SCAN single point, 2 runs (6 atoms): 3 s (98 k-points) and 21 s (1,024 k-points) on 4 vCPUs (Intel Xeon).", "r²SCAN relaxation (6 atoms, 432 k-points, 5 steps): 12 s on 4 vCPUs (AMD EPYC).", "r²SCAN DFPT electron–phonon coupling with its ground state, Boltzmann resistivity and Eliashberg equations (6 atoms, 432 k-points, 16-point q-mesh, 8,192-point fine k- and q-mesh): 53 min on 60 vCPUs (Intel Xeon).", "Together these used 53 vCPU-hours."]}}